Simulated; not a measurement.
{"step": "Al(CH3CH(CH2)CH3)2(iPr-amd)* → Al(CH3CH(CH2)CH3)(iPr-amd)* + CH3CH(CH2)CH3*", "abbreviations": {"CH3CH(CH2)CH3": "isobutyl, C4H9", "iPr-amd": "N,N'-diisopropylacetamidinate, C8H17N2"}, "face": "NiAl(110)", "about": "Part of a network of reactions for the thermal atomic layer deposition of NiAl on itself. The slab was cut from the crystal at rev-vdW-DF2's lattice (a = 2.881 Å), and is 6.2 Å thick, with its lowest 50% of atoms held and Al and Ni outermost. In rev-vdW-DF2 it had the lowest surface energy of 8 endings of 5 low-index faces that aren't polar, each in its smallest cell, at chemical potentials midway between those of the film's equilibria with its two neighbouring solids. In rev-vdW-DF2's tests of this slab with Cl, CO and an adatom, a finer k-mesh than the energies' moved an energy of adsorption by up to 0.02 eV (1.2%), a wider cell (where the site was the same) by 0.01 eV (1.1%), and more held layers by 0.04 eV (2.9%), where the percentages are of those energies' mean size.", "method": "Plane-wave PAW DFT in our DFT code. rev-vdW-DF2 made the structures and vibrations, from starts that learned potentials proposed, and r²SCAN+rVV10, optB88-vdW and RPBE are single points on those structures. optB88-vdW is close kin to rev-vdW-DF2, so their agreement shows little, and RPBE has no dispersion, so it binds large fragments too weakly. A star marks what is adsorbed. Each fragment is alone in its cell on a clean face, where a film that grows is crowded and rough. Energies are electronic, with no zero-point energy unless they say so. The slab is Al56Ni56, with its lowest 56 atoms held, in a cell of 1.64 nm² by 30 Å, with a dipole correction. Its k-mesh is 2×2 shifted for structures and 3×3 for energies, which are extrapolated from a Gaussian smearing of 0.2 eV. Each energy had a search for lower electronic states. rev-vdW-DF2's also tested for a magnet, and the other methods have spin only where it found one. Wavenumbers are with the slab held still, so by the reduced mass the stretch of a bond to one of its atoms is too low, by up to about half where that atom is much the lighter. Reactants and products are each at their lowest found, and apart, from runs that aren't among those timed here. Free molecules and solids were relaxed in rev-vdW-DF2 too, in cells and meshes of their own, and each method has one cutoff for them and the slab. Atoms count as bonded within 1.22 times the sum of their covalent radii plus 0.1 Å, and hollows of different stacking aren't told apart.", "search": "The learned potential PET-MAD began 18 scans and 40 guesses with the bonds half made, and refined the lowest, which it also tried at 24 other places. Another learned potential climbed from 32 copies of the lowest tops. DFT tried 3 of the lowest paths, and a lower one may exist. Moves between sites and conformers are taken to be faster than the step. One calculator jumped between all these structures, which is the likely cause of any warning on its trajectory's energy.", "known_errors": ["Against 15 barriers of small molecules on Ru, Rh, Ir and NiAl, derived from measurements (three are those of functionals that match molecular beams, one of them RPBE), the mean absolute error was 0.41 eV (46% of the mean size) in rev-vdW-DF2, 0.50 (55%) in r²SCAN+rVV10, 0.35 (39%) in optB88-vdW and 0.16 (18%) in RPBE. On average rev-vdW-DF2 put the 7 from the gas 0.56 eV (77%) too low, the 5 splittings on the surface 0.29 eV (31%) too low and the 3 recombinations 0.28 eV (22%) too high. In rev-vdW-DF2, 29 differences between them of over 0.2 eV (0.87 on average) were 58% off, and 86% had the right sign. So rev-vdW-DF2 missed our pass mark (0.2 eV and 25%, with differences under 50% off and 85% right in sign). RPBE met it. Trends between faces are barely tested. No measured case had a halogen, a precursor or a large ligand, or was on Mo or a silicide.", "In all 26 whole reactions that were checked against tabulated enthalpies (of metal halides, carbonyls and RuO₄), all four methods put the way from the gaseous precursor to the film too far uphill, by a mean 1.6 to 1.9 eV a molecule (47% to 57% of the mean size). Their spread doesn't show this error, and how it's shared among the steps is unknown.", "A random 162 steps were searched again on PET-MAD alone, about three times as hard and from another seed. In rev-vdW-DF2 its top was over 0.1 eV lower (about 14% of a typical barrier) in 24, and that much higher in 11. Only 10 of the lower ones were converged saddles that lead to the products, and those were at most 0.5 eV lower.", "As a test of the program alone, VASP made r²SCAN+rVV10 single points on the same structures for 1099 steps of smaller fragments without spin. Its barriers differed from our DFT code's by a mean 0.004 eV (0.6% of their mean size), and by at most 0.03."], "outcome": "The top is a saddle that was converged on DFT's forces, with a negative curvature along its mode. DFT relaxations from its two sides gave the structures before and after it. Those could stop at 0.05 eV/Å, so either may be a shelf and no true minimum.", "top_above_the_reactants_eV": {"rev-vdW-DF2": 0.97, "r²SCAN+rVV10": 0.98, "optB88-vdW": 1.0, "RPBE": 1.41, "range": "0.44 eV, 40% of their mean size (0.03 eV without RPBE)"}, "top_above_the_free_molecule_eV": {"rev-vdW-DF2": -0.14, "r²SCAN+rVV10": -0.2, "optB88-vdW": -0.34, "RPBE": 1.9, "range": "2.24 eV, 347% of their mean size (0.20 eV without RPBE)", "signs": "differ, but only by RPBE's"}, "reaction_energy_eV": {"rev-vdW-DF2": -0.41, "r²SCAN+rVV10": -0.58, "optB88-vdW": -0.27, "RPBE": 0.39, "range": "0.97 eV, 235% of their mean size (0.31 eV without RPBE)", "signs": "differ, but only by RPBE's"}, "rates": {"about": "By transition-state theory, at kT/h over the highest in free energy of the top and the two sides, with no tunnelling, diffusion or count of equivalent paths. Where two fragments meet, a constant is per site, and is to be multiplied by both coverages. The adsorbate's atoms vibrate harmonically on a rigid slab, with imaginary modes and those under 50 cm⁻¹ raised to that, which understates the entropy of what is loosely bound.", "°C": [200, 300, 400], "forward": {"rev-vdW-DF2_zero_point_change_to_the_top_eV": 0.01, "rev-vdW-DF2_prefactor_over_the_top_at_300_°C_per_s": "5.0e+11", "log10_rate_constant_per_s": {"rev-vdW-DF2": [1.3, 3.1, 4.4], "r²SCAN+rVV10": [1.2, 3.0, 4.3], "optB88-vdW": [1.0, 2.8, 4.2], "RPBE": [-3.5, -0.8, 1.1], "range": [4.8, 3.9, 3.3], "range_without_RPBE": [0.3, 0.3, 0.2]}}, "backward": {"rev-vdW-DF2_zero_point_change_to_the_top_eV": 0.03, "rev-vdW-DF2_prefactor_over_the_top_at_300_°C_per_s": "5.0e+12", "log10_rate_constant_per_s": {"rev-vdW-DF2": [-2.3, 0.4, 2.2], "r²SCAN+rVV10": [-4.2, -1.2, 0.9], "optB88-vdW": [-1.1, 1.3, 3.0], "RPBE": [1.5, 3.4, 4.8], "range": [5.7, 4.6, 3.9], "range_without_RPBE": [3.1, 2.5, 2.1]}}, "from_the_gas": {"about": "Of an ideal gas that is trapped at every collision, and then either leaves or takes this step, on 15 sites a nm².", "collisions_per_site_and_s_at_10_Pa": [4800.0, 4400.0, 4000.0], "log10_chance_per_collision": {"rev-vdW-DF2": [-6.4, -6.5, -6.6], "r²SCAN+rVV10": [-5.8, -6.0, -6.1], "optB88-vdW": [-4.2, -4.7, -5.0], "RPBE": [-28.2, -24.5, -21.9], "range": [24.0, 19.8, 16.9], "range_without_RPBE": [2.2, 1.8, 1.6]}}}, "in_rev-vdW-DF2": {"apart": {"Al(CH3CH(CH2)CH3)2(iPr-amd)*": "no bond to the slab", "Al(CH3CH(CH2)CH3)(iPr-amd)*": "Al to 1 Al and 1 Ni; N to 1 Al", "CH3CH(CH2)CH3*": "C to 1 Al and 1 Ni"}, "along_the_path": {"before": {"eV_against_the_top_on_the_structures_mesh": -0.93, "parting_Al1–C2_Å": 2.01, "bonded": "no bond to the slab"}, "top": {"eV_against_the_top_on_the_structures_mesh": 0.0, "parting_Al1–C2_Å": 2.76, "bonded": "C to 1 Al"}, "after": {"eV_against_the_top_on_the_structures_mesh": -1.03, "parting_Al1–C2_Å": 3.67, "bonded": "Al to 1 Al and 1 Ni; C to 1 Al"}}, "at_the_top": {"bonds_to_the_slab_Å": {"C2–Al(s)": [2.08]}, "own_bonds_Å": {"C2–C5": 1.54, "C5–C7": 1.53, "C5–C11": 1.53, "Al1–C15": 1.97, "C15–C18": 1.54, "C18–C20": 1.53, "C18–C24": 1.53, "Al1–C32": 2.33, "C28–C32": 1.49, "Al1–N33": 1.91, "C32–N33": 1.35, "N33–C34": 1.47, "C34–C36": 1.53, "C34–C40": 1.52, "Al1–N44": 1.91, "C32–N44": 1.34, "N44–C45": 1.47, "C45–C47": 1.53, "C45–C51": 1.53}, "bader_charge_e": -0.17, "bader_charges_e": {"Al1": 2.21, "C2": -0.61, "C5": 0.07, "C7": 0.02, "C11": 0.01, "C15": -0.68, "C18": 0.09, "C20": 0.03, "C24": 0.02, "C28": 0.01, "C32": 0.94, "N33": -1.38, "C34": 0.36, "C36": 0.02, "C40": 0.01, "N44": -1.38, "C45": 0.36, "C47": 0.02, "C51": 0.01}, "work_function_eV": {"clean": 4.87, "with_it": 3.74}, "largest_move_of_a_slab_atom_Å": 0.21, "wavenumbers_cm-1": "61i 22 30 37 43 51 55 64 71 76 78 93 99 105 121 125 129 138 145 160 175 200 207 228 229 235 240 244 245 265 270 285 301 306 311 320 360 369 374 385 392 399 409 442 467 485 544 550 573 637 648 661 674 784 803 808 818 833 869 894 900 903 907 917 928 930 932 935 940 941 956 998 1007 1007 1057 1061 1089 1104 1113 1126 1147 1148 1158 1159 1161 1163 1190 1239 1294 1298 1300 1301 1303 1307 1310 1324 1341 1342 1345 1348 1349 1356 1364 1367 1369 1372 1387 1388 1412 1427 1428 1430 1431 1432 1433 1434 1440 1440 1443 1444 1448 1450 1452 1454 1457 1460 1470 2753 2811 2825 2857 2906 2907 2911 2912 2918 2922 2923 2925 2929 2939 2946 2947 2960 2970 2982 2984 2985 2989 2992 2992 2995 2999 3002 3006 3007 3009 3012 3015 3027 3032 3033", "structure_Å": "Al1 0.00 0.00 3.60; C2 0.21 -2.42 2.28; H3 1.05 -1.70 2.46; H4 -0.78 -1.95 2.45; C5 0.40 -3.76 3.03; H6 0.23 -4.55 2.26; C7 -0.64 -4.01 4.12; H8 -0.49 -5.01 4.56; H9 -1.66 -3.98 3.71; H10 -0.57 -3.27 4.94; C11 1.83 -3.95 3.51; H12 1.98 -4.98 3.88; H13 2.08 -3.25 4.33; H14 2.55 -3.78 2.69; C15 1.13 -0.67 5.06; H16 0.79 -1.68 5.34; H17 2.14 -0.80 4.65; C18 1.18 0.21 6.33; H19 1.55 1.22 6.05; C20 2.17 -0.37 7.35; H21 1.84 -1.37 7.67; H22 2.24 0.27 8.24; H23 3.18 -0.47 6.91; C24 -0.20 0.39 6.95; H25 -0.15 0.99 7.88; H26 -0.63 -0.60 7.22; H27 -0.90 0.88 6.27; C28 -2.32 3.03 3.42; H29 -1.86 3.84 2.84; H30 -3.27 2.76 2.94; H31 -2.54 3.41 4.43; C32 -1.41 1.85 3.48; N33 -1.82 0.56 3.55; C34 -3.22 0.15 3.70; H35 -3.81 0.61 2.88; C36 -3.82 0.58 5.05; H37 -3.28 0.10 5.87; H38 -4.87 0.27 5.10; H39 -3.78 1.67 5.20; C40 -3.32 -1.36 3.56; H41 -2.94 -1.70 2.58; H42 -4.36 -1.69 3.63; H43 -2.74 -1.86 4.36; N44 -0.07 1.91 3.43; C45 0.75 3.12 3.49; H46 0.51 3.75 2.61; C47 0.51 3.94 4.76; H48 1.20 4.80 4.77; H49 0.70 3.34 5.66; H50 -0.51 4.34 4.82; C51 2.21 2.70 3.40; H52 2.51 2.13 4.29; H53 2.86 3.59 3.33; H54 2.40 2.08 2.51; Al(s) 0.28 -2.53 0.21"}}, "notes": ["Whatever has over nine atoms other than H is in a wider cell than the rest. Each energy is taken against its own cell's clean slab.", "In RPBE the reactant lies above the free molecule at this structure, so that method's rates here mean little.", "No barrier was sought between the gas and its adsorbed state."], "run_times": ["a search for a fragment's poses with the learned potential PET-MAD (166 atoms): 1,834 s on 16 vCPUs (AMD EPYC).", "a search for a step's saddles with the learned potential PET-MAD (166 atoms): 3,690 s on 16 vCPUs (Intel Xeon).", "rev-vdW-DF2 search for a saddle and its ends in our DFT code, with the learned potential PET-MAD choosing the steps, 2 runs (166 atoms): 978 to 3,508 s each on 16 vCPUs (Intel Xeon).", "rev-vdW-DF2 relaxation of a slab in our DFT code (112 atoms): 39 s on 16 vCPUs (AMD EPYC).", "rev-vdW-DF2 single point on a slab in our DFT code, with a search for lower electronic states, 3 runs (112 to 166 atoms): 67 to 851 s each on 16 vCPUs (AMD EPYC).", "r²SCAN+rVV10 single point on a slab in our DFT code, with a search for lower electronic states, 2 runs (112 to 166 atoms): 364 to 579 s each on 16 vCPUs (AMD EPYC, Intel Xeon).", "optB88-vdW single point on a slab in our DFT code, with a search for lower electronic states, 2 runs (112 to 166 atoms): 89 to 180 s each on 16 vCPUs (Intel Xeon).", "RPBE single point on a slab in our DFT code, with a search for lower electronic states, 2 runs (112 to 166 atoms): 77 to 186 s each on 16 vCPUs (AMD EPYC, Intel Xeon).", "searches for saddles and their ends with a learned potential, and not DFT (166 atoms): 37 s on one shared H100.", "rev-vdW-DF2 force constants of an adsorbate by finite differences in our DFT code, 9 runs (166 atoms): 1,161 to 3,910 s each on 16 vCPUs (AMD EPYC, Intel Xeon)."]}